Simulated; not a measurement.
{"formula": "TiTaNb4", "space_group": "C2/m", "property": "relaxed structure and formation energy", "method": {"name": "r²SCAN", "program": "dft", "known_error": "On alloys and other crystals with few anions or none in our tests, it missed measured formation enthalpies by 0.05 eV per atom and volumes by 1.5% on average. Its competing phases and elements may have used any of our builds. Put on one zero, their energies agreed within 0.13 meV per atom in nine of ten, but about one magnetic run in fifty ended in another state."}, "notes": ["A learned potential took the relaxation's first steps, and DFT finished it. No distortion of lower symmetry was looked for, except any that an order of spins or orbitals brings, so the crystal may be unstable against one.", "The values with spin–orbit coupling rest on a further run, with no atom moved. All the others leave it out.", "The hull is built from a list of measured and predicted phases of these elements, in the same method. Most of those were relaxed by a learned potential and then loosely by DFT, which in a few left the potential's cell as it was.", "In our tests the cohesive energies of 22 transition metals missed by 0.4 eV per atom on average, and a compound carries its elements' errors in proportion.", "The states at the Fermi level are averaged over about 0.1 eV.", "A label such as Nb1 counts that element's sites, in the structure's order.", "The formation energy is relative to ω-Ti (lower in r²SCAN than its usual form), bcc Ta and bcc Nb."], "structure": {"cell": {"a": 10.337, "b": 3.299, "c": 6.597, "beta": 107.86}, "sites": [["Ti", "2a", 0, 0, 0], ["Ta", "2c", 0, 0, 0.5], ["Nb", "4i", 0.3294, 0, 0.166], ["Nb", "4i", 0.3311, 0, 0.6655]], "relaxed_in": "r²SCAN", "before_relaxation": {"source": "a calculated one from the Alexandria database", "space_group": "P-1", "cell": {"a": 3.305, "b": 5.414, "c": 6.623, "alpha": 107.23, "beta": 90.5, "gamma": 106.41}, "sites": [["Ti", "1a", 0, 0, 0], ["Ta", "1b", 0, 0, 0.5], ["Nb", "2i", 0.3318, 0.6609, 0.1658], ["Nb", "2i", 0.3335, 0.6633, 0.666]]}}, "values": {"formation_energy_eV_per_atom": 0.028, "energy_above_hull_meV_per_atom": 30, "cohesive_energy_eV_per_atom": 6.37, "band_gap_eV": 0.0, "states_at_fermi_level_per_eV_per_atom": 1.57, "unenhanced_sommerfeld_coefficient_mJ_per_K2_per_mol_of_atoms": 3.71, "density_g_per_cm3": 9.31, "volume_Å3_per_atom": 17.84, "magnetic_order": "none", "formation_energy_with_spin_orbit_eV_per_atom": 0.026, "band_gap_with_spin_orbit_eV": 0.0, "states_at_fermi_level_with_spin_orbit_per_eV_per_atom": 1.58, "dimensions_of_bonding": 3, "is_polar": false, "nearest_neighbours_Å": {"Nb–Nb": 2.8, "Ta–Nb": 2.85, "Ti–Nb": 2.87}, "neighbours": {"Ti": "10 Nb (4 at 2.87, 4 at 2.88 and 2 at 3.24 Å), 2 Ta at 3.30 Å and 2 Ti at 3.30 Å", "Ta": "10 Nb (4 at 2.85, 4 at 2.88 and 2 at 3.26 Å), 2 Ti at 3.30 Å and 2 Ta at 3.30 Å", "Nb1": "9 Nb (4 at 2.80 to 2.83 and 5 at 3.29 to 3.34 Å), 3 Ti (2 at 2.87 and 1 at 3.24 Å) and 2 Ta at 2.88 Å", "Nb2": "9 Nb (4 at 2.80 to 2.84 and 5 at 3.29 to 3.34 Å), 3 Ta (2 at 2.85 and 1 at 3.26 Å) and 2 Ti at 2.88 Å"}, "lowest_mixture_of_other_formulas": [{"formula": "Ta3Nb13", "space_group": "Amm2", "share_of_atoms": 0.784, "formation_energy_eV_per_atom": -0.003, "structure_is_from": "Alexandria"}, {"formula": "Ti", "share_of_atoms": 0.167}, {"formula": "Ta2Nb3", "space_group": "C2/m", "share_of_atoms": 0.049, "formation_energy_eV_per_atom": -0.005, "structure_is_by_analogy": true}], "energy_above_that_mixture_meV_per_atom": 30}, "notes_on_the_results": {"notes": ["The crystal's relaxation began in space group P-1 with 6 atoms in the primitive cell, and ended within 0.03 Å of the higher symmetry of space group C2/m.", "Another structure of this formula, one from Alexandria in space group P-1, lies 2 meV per atom above the crystal, which counts as a tie, and has nearly the same volume.", "No lower state came from starting with parallel or opposed spins."]}, "run_times": {"relaxation_and_ground_state": ["The learned potential PET-MAD, first guess at the structure, which DFT may not use (6 atoms): 11 s on 4 vCPUs (Intel Xeon).", "r²SCAN single point, 4 runs (6 atoms): from 11 s (384 k-points, light settings) to 17 s (105 k-points, spin-polarised) on 4 vCPUs (AMD EPYC), summing to 53 s.", "r²SCAN single point, 16 runs (spin-polarised, light settings): from 9 s (6 atoms, 378 k-points) to 24 s (12 atoms, 192 k-points) on 16 vCPUs (AMD EPYC), summing to 3.7 min.", "r²SCAN relaxation, 2 runs (6 atoms): 21 s (385 k-points, 9 steps) and 34 s (936 k-points, 7 steps) on 16 vCPUs (AMD EPYC).", "r²SCAN single point with band energies (6 atoms, 480 k-points, bands at 1,054 k-points): 16 s on 16 vCPUs (AMD EPYC).", "r²SCAN single point with density of states (6 atoms, 180 k-points, 1,440-point k-mesh for the density of states): 11 s on 16 vCPUs (AMD EPYC).", "r²SCAN+SOC single point with density of states (6 atoms, 180 k-points, 1,440-point k-mesh for the density of states): 36 s on 16 vCPUs (AMD EPYC).", "Together these used 95 vCPU-minutes."]}}